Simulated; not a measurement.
{"formula": "RbIrOsO6", "space_group": "Imma", "property": "relaxed structure and formation energy", "method": {"name": "r²SCAN", "program": "our DFT code", "known_error": "On oxides and halides in our tests, it missed measured formation enthalpies by 0.07 eV per atom and volumes by 1% on average. Its competing phases and elements may have used any of our builds. Put on one zero, their energies agreed within 0.13 meV per atom in nine of ten, but about one magnetic run in fifty ended in another state."}, "notes": ["A learned potential took the relaxation's first steps, and DFT finished it. No distortion of lower symmetry was looked for, except any that an order of spins or orbitals brings, so the crystal may be unstable against one.", "The values with spin–orbit coupling rest on a further run, with no atom moved. All the others leave it out. In our tests on six compounds, our DFT code and VASP differed by 0.01 eV per atom on average in the coupling's effect on the formation energy.", "The hull is built from a list of measured and predicted phases of these elements, in the same method. Most of those were relaxed by a learned potential and then loosely by DFT, which in a few left the potential's cell as it was.", "In our tests the cohesive energies of 22 transition metals missed by 0.4 eV per atom on average, and a compound carries its elements' errors in proportion.", "The states at the Fermi level are averaged over about 0.1 eV.", "A label such as O1 counts that element's sites, in the structure's order.", "The formation energy is relative to bcc Rb, fcc Ir, hcp Os and O₂ molecules.", "Our list of phases has no other structure of this formula, so none was compared."], "values": {"formation_energy_eV_per_atom": -1.202, "energy_above_hull_meV_per_atom": 45, "cohesive_energy_eV_per_atom": 4.87, "band_gap_eV": 0.0, "states_at_fermi_level_per_eV_per_atom": 0.5, "unenhanced_sommerfeld_coefficient_mJ_per_K2_per_mol_of_atoms": 1.18, "density_g_per_cm3": 7.29, "volume_Å3_per_atom": 14.28, "magnetic_order": "none", "formation_energy_with_spin_orbit_eV_per_atom": -1.22, "band_gap_with_spin_orbit_eV": 0.0, "states_at_fermi_level_with_spin_orbit_per_eV_per_atom": 0.55, "dimensions_of_bonding": 3, "is_polar": false, "nearest_neighbours_Å": {"Os–O": 1.87, "Ir–O": 1.92, "Rb–O": 3.02}, "neighbours": {"Rb": "18 O at 3.02 to 3.64 Å", "Ir": "6 O (2 at 1.92 and 4 at 1.95 Å) [IrO₆ octahedron]", "Os": "6 O (4 at 1.87 and 2 at 1.90 Å) [OsO₆ octahedron]", "O1": "2 Ir at 1.92 Å (134° apart) and 1 Rb at 3.02 Å", "O2": "2 Os at 1.90 Å (143° apart) and 1 Rb at 3.21 Å", "O3": "1 Os at 1.87 Å, 1 Ir at 1.95 Å (Os–O–Ir 138°) and 3 Rb (1 at 3.10, 1 at 3.61 and 1 at 3.62 Å)"}, "shortest_distances_of_other_pairs_Å": {"Ir–Ir": 3.53, "Ir–Os": 3.57, "Os–Os": 3.6}, "lowest_mixture_of_other_formulas": [{"formula": "RbOsO4", "space_group": "I4_1/a", "share_of_atoms": 0.667, "formation_energy_eV_per_atom": -1.397, "structure_is_by_analogy": true}, {"formula": "IrO2", "space_group": "P4_2/mnm", "share_of_atoms": 0.333, "formation_energy_eV_per_atom": -0.949, "structure_is_from": "the Materials Project"}], "energy_above_that_mixture_meV_per_atom": 45}, "structure": {"cell": {"a": 7.066, "b": 7.202, "c": 10.103}, "sites": [["Rb", "4e", 0, 0.25, 0.6232], ["Ir", "4c", 0.25, 0.25, 0.25], ["Os", "4a", 0, 0, 0], ["O", "4e", 0, 0.25, 0.324], ["O", "4e", 0, 0.25, 0.9409], ["O", "16j", 0.1891, 0.0535, 0.124]], "relaxed_in": "r²SCAN", "before_relaxation": {"source": "a calculated one from the Alexandria database", "space_group": "Imma", "cell": {"a": 7.165, "b": 7.289, "c": 10.237}, "sites": [["Rb", "4e", 0, 0.25, 0.6228], ["Ir", "4c", 0.25, 0.25, 0.25], ["Os", "4a", 0, 0, 0], ["O", "4e", 0, 0.25, 0.3239], ["O", "4e", 0, 0.25, 0.9403], ["O", "16j", 0.1893, 0.0536, 0.124]]}}, "notes_on_the_results": {"notes": ["Through its 6 O, Ir shares corners with 2 Ir (Ir–O–Ir 134°) and 4 Os. Through its 6 O, Os shares corners with 4 Ir and 2 Os (Os–O–Os 143°). That count leaves out Rb.", "Weak moments appear on a coarse mesh of k-points, but not on the finest."]}, "run_times": {"relaxation_and_ground_state": ["The learned potential PET-MAD, first guess at the structure, which DFT may not use (18 atoms): 13 s on 4 vCPUs (Intel Xeon).", "Our DFT code, r²SCAN single point, 2 runs (18 atoms): 16 s (5×5×5 k-mesh, light settings) and 27 s (48 k-points, spin-polarised) on 4 vCPUs (Intel Xeon).", "Our DFT code, r²SCAN single point, 16 runs (spin-polarised): from 9 s (18 atoms, 5×5×5 k-mesh, light settings) to 3.7 min (36 atoms, 64 k-points, light settings) on 16 vCPUs (Intel Xeon), summing to 11 min.", "Our DFT code, r²SCAN relaxation (18 atoms, 144 k-points, spin-polarised, 6 steps): 46 s on 16 vCPUs (Intel Xeon).", "Our DFT code, r²SCAN single point with band energies (18 atoms, 192 k-points, bands at 176 k-points): 26 s on 16 vCPUs (Intel Xeon).", "Our DFT code, r²SCAN single point with density of states (18 atoms, 4×4×4 k-mesh, 8×8×8 k-mesh for the density of states): 13 s on 16 vCPUs (Intel Xeon).", "Our DFT code, r²SCAN+SOC single point with density of states (18 atoms, 4×4×4 k-mesh, 8×8×8 k-mesh for the density of states): 34 s on 16 vCPUs (Intel Xeon).", "Together these used 3.6 vCPU-hours."]}}